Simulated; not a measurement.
{"formula": "Mn2SiF8", "space_group": "C2/m", "property": "Bader charges", "method": {"name": "r²SCAN+U (U = 1.7 eV on Mn), with Bader's analysis of the density", "program": "our DFT code", "known_error": "In our tests on over 100 crystals, our DFT code's and VASP's mean charges of an element differed by 0.01 e in the median, and by about 0.3 e at most, in perchlorates, where our DFT code's match a calculation with all the electrons."}, "notes": ["A Bader charge is not an oxidation state: in a salt it's usually smaller, and in an alloy it also counts how the atoms share the space.", "Our own script averages the atoms' charges, and gives any maximum of the density on a bond between two like atoms of a non-metal or metalloid to those atoms.", "The remaining notes are on the crystal's structure and ground state.", "In our tests on five chlorides and bromides, the gap in r²SCAN with a U was up to 1.5 eV too narrow. We have tested no fluoride, whose gap may be several eV too narrow.", "r²SCAN+U can choose the wrong magnetic order, or give one to a crystal that really has none."], "caution": "The crystal's structure or ground state is in some doubt; see the notes after the results.", "structure": {"cell": {"a": 8.738, "b": 6.752, "c": 4.301, "beta": 107.3}, "sites": [["Mn", "4i", 0.3448, 0, 0.6579], ["Si", "2a", 0, 0, 0], ["F", "4i", 0.1212, 0, 0.768], ["F", "4i", 0.4058, 0, 0.2051], ["F", "8j", 0.1187, 0.1771, 0.2405]], "relaxed_in": "r²SCAN+U (U = 1.7 eV on Mn)", "starting_structure": "a calculated one from the Alexandria database"}, "values": {"mean_charges_e": {"Mn": 1.7, "Si": 3.42, "F": -0.85}, "mean_basin_volumes_Å3": {"Mn": 9.8, "Si": 2.3, "F": 12.4}}, "ground_state": {"method": "r²SCAN+U", "program": "our DFT code", "energy_above_hull_meV_per_atom": 43, "magnetic_order": "antiferromagnetic"}, "notes_on_the_results": {"notes": ["The remaining notes are on the crystal's structure and ground state.", "The crystal's relaxation moved far from the starting structure."]}, "run_times": {"this_property": ["Our DFT code, r²SCAN+U single point with Bader charges (22 atoms, 180 k-points, spin-polarised): 31 s on 16 vCPUs (AMD EPYC)."]}}